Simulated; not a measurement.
{"formula": "V5Mn4Pd", "space_group": "P4/mmm", "property": "plasma frequency and Fermi velocity", "method": {"name": "r²SCAN", "program": "The DFT code and BoltzTraP2 26.3.1", "known_error": "In our tests on 28 metals, its plasma frequencies missed the measured ones by 13% in the median and were mostly too high, most of all in the magnets Fe and FeSn, at 1.7 and 2.6 times the measured."}, "notes": ["BoltzTraP2 interpolated the bands from 6672 irreducible k-points. The sums over the Fermi surface are at 300 K, without spin–orbit coupling. The plasma frequency is Drude's, unscreened. All electrons are taken to have one mean free path λ, which isn't calculated. Correlations that make electrons heavier are left out.", "These are the figures of the magnetic order that is given, and can change much with that order.", "The remaining notes are on the crystal's structure and ground state.", "r²SCAN can give a metal moments that are too large, or that the real one lacks, and can choose the wrong order.", "r²SCAN's large moments on V made several metals' volumes over 5% too large in our tests."], "structure": {"cell": {"a": 2.968, "c": 15.441}, "sites": [["V", "1a", 0, 0, 0], ["V", "2g", 0, 0, 0.1943], ["V", "2g", 0, 0, 0.3879], ["Mn", "2h", 0.5, 0.5, 0.0968], ["Mn", "2h", 0.5, 0.5, 0.2905], ["Pd", "1d", 0.5, 0.5, 0.5]], "relaxed_in": "r²SCAN", "starting_structure": "a calculated one from the Alexandria database"}, "values": {"plasma_frequency_eV": 4.21, "rms_fermi_velocity_1e5_m_per_s": 3.48, "resistivity_times_mean_free_path_1e-16_ohm_m2": 11.7, "lowest_plasma_frequency_eV": 4.12, "highest_plasma_frequency_eV": 4.38, "resistivity_times_mean_free_path_along_best_axis_1e-16_ohm_m2": 10.9, "resistivity_times_mean_free_path_along_worst_axis_1e-16_ohm_m2": 13.5, "spin_polarisation_of_current_percent": -59}, "ground_state": {"method": "r²SCAN", "program": "dft", "energy_above_hull_meV_per_atom": 64, "magnetic_order": "ferrimagnetic"}, "notes_on_the_results": {"notes": ["The plasma frequency is 4.12 eV in the ab plane and 4.38 along c, with a root mean square of 4.21.", "The resistivity times λ is 10.9 × 10⁻¹⁶ Ω m² in the ab plane and 13.5 along c, with a harmonic mean of 11.7.", "The mean plasma frequency is 1.91 eV for the majority spin and 3.75 eV for the minority spin, which add in squares. In these sums the two spins have 0.47 and 0.30 states per eV and atom, with root-mean-square velocities of 2.02 and 4.97 × 10⁵ m/s. With one relaxation time, the current's spin polarisation is 59%, in favour of the minority spin."]}, "run_times": {"this_property": ["r²SCAN single point with band energies, 28 runs (10 atoms, 676 k-points, spin-polarised): from 15 s (bands at 387 k-points) to 68 s (bands at 497 k-points) on 16 vCPUs, summing to 16 min.", "BoltzTraP2, band interpolation and Boltzmann transport, 5 runs (10 atoms): from 14 s (22 bands, 156 irreducible k-points) to 79 s (21 bands, 2,484 irreducible k-points) on 4 vCPUs (AMD EPYC), summing to 2.4 min.", "BoltzTraP2, band interpolation and Boltzmann transport (10 atoms, 21 bands, 6,672 irreducible k-points): 3.6 min on 32 vCPUs (AMD EPYC).", "Together these used 6.5 vCPU-hours."]}}